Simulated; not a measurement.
{"formula": "Li3Ce2NpSe6", "space_group": "C2/m", "property": "refractive index and optical absorption", "method": {"name": "r²SCAN by independent particles, moved to HSE06's gap, without excitons, local fields, phonons or spin–orbit coupling", "program": "dft", "known_error": "We have no test on magnets, and in our tests on 54 other crystals with direct gaps over 1.2 eV, it missed the refractive index measured below the gap by 3% on average."}, "notes": ["Spin–orbit coupling, which is left out, splits a partly filled f shell, and may change the gap and this spectrum markedly.", "The onsets share the error of HSE06's gap. We have no test on such magnets, and in our tests on four magnetic dioxides of actinides HSE06 missed the measured gap by 0.3 eV on average.", "The remaining notes are on the crystal's structure and ground state.", "r²SCAN leaves the 4f electron of trivalent Ce at the Fermi level, which can make an insulator a metal. A partly filled 4f shell has several states in r²SCAN, and a calculation can end in one that is up to 0.1 eV per atom above the lowest.", "A partly filled 5f shell has several states in r²SCAN, and a calculation can end in one that is up to 0.1 eV per atom above the lowest, with another gap and another ranking of the magnetic orders.", "The ground state's moments on neptunium are the spins alone, without the orbital moments that spin–orbit coupling brings. The real moments on neptunium, and their order, may be quite different, or they may vanish.", "r²SCAN puts the filled 5f levels of neptunium too high and the empty ones too low, so the real gap may be much wider than r²SCAN's.", "r²SCAN can choose the wrong magnetic order, or give one to a crystal that really has none."], "caution": "Some of these results are doubtful; see the notes after them.", "structure": {"cell": {"a": 7.33, "b": 12.7, "c": 6.943, "beta": 110.59}, "sites": [["Li", "2a", 0, 0, 0], ["Li", "4g", 0, 0.3359, 0], ["Ce", "4h", 0, 0.1668, 0.5], ["Np", "2d", 0, 0.5, 0.5], ["Se", "4i", 0.2554, 0, 0.7566], ["Se", "8j", 0.2493, 0.165, 0.2426]], "relaxed_in": "r²SCAN", "starting_structure": "a calculated one from the Alexandria database"}, "values": {"refractive_index_at_long_wavelengths": 2.42, "electronic_permittivity": 5.86, "refractive_index_at_589_nm": 2.64, "refractive_index_at_589_nm_by_polarisation": {"perpendicular to the ab plane": 2.44, "at 30° from a": 2.7, "at 30° from b": 2.78}, "birefringence_at_long_wavelengths": 0.187, "birefringence_at_589_nm": 0.341, "abbe_number": null, "onset_of_direct_absorption_at_1_per_μm_eV": 2.19, "onset_above_band_gap_eV": 0.14, "onset_of_direct_absorption_at_10_per_μm_eV": 2.75, "direct_absorption_at_589_nm_per_μm": 0.31, "efficiency_of_an_ideal_solar_cell_0.5_μm_thick_by_direct_absorption_percent": 15.2}, "ground_state": {"method": "r²SCAN", "program": "dft", "energy_above_hull_meV_per_atom": 1, "magnetic_order": "antiferromagnetic"}, "notes_on_the_results": {"notes": ["Every transition is moved up by 1.24 eV, which makes the least direct gap 2.06 eV, as in HSE06. The band gap in HSE06 is 2.04 eV, and without phonons nothing is absorbed between the two.", "The transition across r²SCAN's least direct gap is weak: its Kane energy 2|p|²/m is 0.03 eV, as a mean over polarisations. That is summed over the 2 transitions within about 0.03 eV of the lowest. The first transition at that point whose mean Kane energy is 1 eV or more lies 2.20 eV higher.", "Some polarisation reaches 1 per μm at 2.14 eV, and at 2.58 eV all of them do, a spread of 0.44 eV. The first polarisation lies at 39° from b and the last at 12° from c, 53° apart. In between, the strongest absorption falls back to 0.71 per μm, at 2.47 eV.", "Up to 9 eV, the mean ε₂, smoothed by 0.1 eV, has peaks of 2.4 at 2.9 eV, 7.2 at 5.3 eV and 11 at 7.6 eV.", "Light of 589 nm lies above the direct gap, so the index there is the real part of a complex one, which we haven't tested and which can change fast with the wavelength. The mean index rises by 0.2259 from 656 to 486 nm, for an Abbe number of 7.3, which doesn't count, since the crystal absorbs at or near those wavelengths.", "Sunlight (AM1.5G) offers 13.6 mA/cm² above the band gap of 2.04 eV, of which a film 500 nm thick on a mirror, with no reflection at its front, absorbs 9.5. With only the radiative loss of a perfect absorber with that gap, a film's efficiency would be 15.2%. That is as uncertain as the absorption near the edge.", "The shift exceeds the gap that it corrects, so the strength of the absorption near the edge is uncertain. Where that absorption is strong, the index is uncertain too, even at long wavelengths. In a magnet one shift for all transitions is crude, and those within an ion's own shell, which colour many such crystals, are missing. With Np, spin–orbit coupling could lower the edge by anything from almost nothing to about 1.2 eV, and no value from this spectrum is corrected for that. If p, d or f levels of Np form a band edge, spin–orbit coupling mixes them, which can brighten a weak or forbidden transition, though not one that parity forbids, and can shrink the spread between polarisations. r²SCAN misplaces the f levels of Ce and Np, so the transitions from or to them are unreliable."]}, "run_times": {"this_property": ["HSE06 single point with band energies, 2 runs (24 atoms, 12 k-points, bands at 6 k-points, spin-polarised): 29 to 35 min each on 32 vCPUs (Intel Xeon).", "PBEsol+U single point, 2 runs (24 atoms, 6 k-points, spin-polarised): 53 s to 12 min each on 4 vCPUs (Intel Xeon).", "PBEsol+U search for the lowest filling of the orbitals (24 atoms, 6 k-points, spin-polarised, light settings): 17 min on 4 vCPUs (Intel Xeon).", "r²SCAN single point with independent-particle optics (24 atoms, 75 k-points, 182 empty bands, k·p interpolation between the k-points, spin-polarised): 1.8 h on 16 vCPUs (Intel Xeon).", "r²SCAN single point with independent-particle optics (24 atoms, 75 k-points, 1 k-point for the optics, 108 empty bands, spin-polarised): 9.2 min on 32 vCPUs (Intel Xeon).", "r²SCAN single point with independent-particle optics, with its SCF unconverged (24 atoms, 75 k-points, 1 k-point for the optics, 108 empty bands, spin-polarised): 9.2 min on 16 vCPUs (Intel Xeon).", "Together these used 72 vCPU-hours."]}}